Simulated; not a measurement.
{"layers_of": "P", "formula": "P", "series": "Only the coverage changes.", "face": "NiAl(100)", "about": "Part of a network of reactions for the thermal atomic layer deposition of NiAl on itself. The slab was cut from the crystal at rev-vdW-DF2's lattice (a = 2.881 Å), and is 8.6 Å thick, with its lowest 57% of atoms held and Al outermost. In rev-vdW-DF2 its surface energy is 26% above that of the lowest face that was tried, (110), at chemical potentials midway between those of the film's equilibria with its two neighbouring solids. In rev-vdW-DF2's tests of this slab with Cl, CO and an adatom, a finer k-mesh than the energies' moved an energy of adsorption by up to 0.02 eV (1.4%), a wider cell (where the site was the same) by 0.007 eV (0.4%), and more held layers by 0.03 eV (1.9%), where the percentages are of those energies' mean size.", "method": "Plane-wave PAW DFT in our DFT code. rev-vdW-DF2 made the structures and vibrations, from starts that learned potentials proposed, and r²SCAN+rVV10, optB88-vdW and RPBE are single points on those structures. optB88-vdW is close kin to rev-vdW-DF2, so their agreement shows little. RPBE has no dispersion, so it binds large fragments too weakly, to the slab and to each other. A star marks what is adsorbed. Energies are electronic, with no zero-point energy unless they say so. PET-MAD ran with D3 dispersion. The slab is Al48Ni36, with its lowest 48 atoms held, in a cell of 1.00 nm² by 25 Å, with a dipole correction. Its k-mesh is 2×2 shifted for structures and 3×3 shifted for energies, which are extrapolated from a Gaussian smearing of 0.2 eV. Each energy had a search for lower electronic states. rev-vdW-DF2's also tested for a magnet, and the other methods have spin only where it found one. Each layer is the lowest that was found with every copy whole and touching the slab, and with no atom of the slab over about 1.8 Å from its site. It has to repeat with the cell, so an order that doesn't fit is missed. Copies may not come within bonding distance, of about 1.25 single bonds, except by metal, Si or B atoms, or as bare P. Nothing here tests a layer against breaking up, or against a compound of the film.", "known_errors": ["Against 9 binding energies of H, O and small molecules on Ru, Rh and Ir, derived from measurements, the mean absolute error was 0.33 eV (29% of the mean size) in rev-vdW-DF2, 0.49 (43%) in r²SCAN+rVV10, 0.33 (29%) in optB88-vdW and 0.29 (25%) in RPBE. In rev-vdW-DF2, all of them were too strong. RPBE's error is mostly that of NH₃ and two alkanes, which it binds too weakly or not at all. In rev-vdW-DF2, 7 differences between them of over 0.2 eV (0.61 on average) were 25% off, and 100% had the right sign. So rev-vdW-DF2 missed our pass mark (0.2 eV and 25%, with differences under 50% off and 85% right in sign). Trends between faces are barely tested. No measured case had a halogen, a precursor or a large ligand, or was on Mo or a compound.", "Against the 7 densest layers seen in vacuum on Ru and Rh, the mean absolute error was 0.10 of a layer (17% of the mean size) in rev-vdW-DF2, 0.14 (23%) in r²SCAN+rVV10, 0.10 (17%) in optB88-vdW and 0.08 (14%) in RPBE. Ours end where one more molecule binds by under 30 kT, partly at assumed temperatures, and Cl's and Br's were 56% and 31% too dense in rev-vdW-DF2, though slow sticking may limit the measured ones. Against 2 measured falls of binding with coverage on Ru, the mean absolute error was 0.18 eV (41% of the mean size) in rev-vdW-DF2, 0.15 (34%) in r²SCAN+rVV10, 0.18 (40%) in optB88-vdW and 0.07 (16%) in RPBE. So rev-vdW-DF2 met our pass mark (20% in the layers, and 0.2 eV and 50% in the falls). No measured case was of a large ligand, or on Mo or a compound.", "For 42 random fragments and faces, a search twice as long from another seed differed by 0.010 eV a copy on average over 216 counts (4% of their mean change with coverage), and 0.24 at worst, where no atom of the slab had moved by over 0.8 Å. Where one had, it was 0.037 eV a copy on average over 69 counts (11% of their mean change with coverage), and 0.23 at worst.", "In 54 random cases with no spin in the narrower cells, VASP's r²SCAN+rVV10 gave the changes in a copy's mean energy with coverage within 0.011 eV of this program's on average (2.4% of their mean size), and 0.05 eV at worst."], "search": "At each count the learned potential PET-MAD began 64 to 96 relaxations, of ordered and random arrangements and of changes to the lowest. Another learned potential also ranked the lowest, with short anneals. DFT relaxed up to 4 of each count, and a lower one may exist.", "reaction": "PH3(g) → P* + 1.5 H2(g)", "how_to_read": "A further copy's energy is the mean for those added since the row before. Structures have z from the clean slab's highest atom. Only the last listed copy vibrates, with everything else still, and it needn't be a typical one.", "clean_face_in_rev-vdW-DF2": {"sides_Å": [[10.39, 0.0], [-3.99, 9.59]], "repeats_of_its_smallest_cell": 12, "work_function_eV": 4.22, "highest_atoms_Å": "Ni 2.40 8.79 -1.36; Ni 4.79 7.19 -1.37; Ni 7.19 5.59 -1.36; Ni -1.60 7.99 -1.37; Ni 0.80 6.39 -1.37; Ni 3.20 4.79 -1.37; Ni 5.59 3.20 -1.37; Ni 7.99 1.60 -1.36; Ni -0.80 4.00 -1.36; Ni 1.60 2.40 -1.36; Ni 3.99 0.80 -1.37; Ni 0.00 0.00 -1.37; Al 2.80 6.79 0.00; Al 5.19 5.19 0.00; Al 7.59 3.59 0.00; Al -1.20 5.99 0.00; Al 1.20 4.40 0.00; Al 3.60 2.80 0.00; Al 5.99 1.20 0.00; Al 4.39 9.19 0.00; Al -0.40 2.00 0.00; Al 2.00 0.40 0.00; Al 0.40 8.39 0.00; Al 6.79 7.59 0.00"}, "layers": [{"copies": 1, "per_nm²": 1.0, "each_further_copy_eV": {"rev-vdW-DF2": -2.01, "r²SCAN+rVV10": -2.14, "optB88-vdW": -2.0, "RPBE": -1.74, "range": "0.40 eV, 20% of their mean size (0.14 eV without RPBE)", "signs": "agree"}, "in_rev-vdW-DF2": {"copies_by_their_bonds": {"P to 4 Al": 1}, "bonds_to_the_slab_Å": {"P–Al": "2.48"}, "mean_bader_charge_e": -1.81, "work_function_eV": 4.35, "largest_move_of_a_slab_atom_Å": 0.12, "the_last_copy's_wavenumbers_cm-1": "194 194 233", "structure_Å": "P 7.19 5.59 1.41"}}, {"copies": 4, "per_nm²": 4.0, "each_further_copy_eV": {"rev-vdW-DF2": -1.62, "r²SCAN+rVV10": -1.74, "optB88-vdW": -1.6, "RPBE": -1.34, "range": "0.40 eV, 25% of their mean size (0.14 eV without RPBE)", "signs": "agree"}, "mean_of_all_copies_eV": {"rev-vdW-DF2": -1.71, "r²SCAN+rVV10": -1.84, "optB88-vdW": -1.7, "RPBE": -1.44}, "in_rev-vdW-DF2": {"copies_by_their_bonds": {"P to 4 Al": 4}, "bonds_to_the_slab_Å": {"P–Al": "2.45 to 2.52"}, "to_the_nearest_other_copy_Å": "4.19 to 4.20", "mean_bader_charge_e": -1.77, "work_function_eV": 4.77, "largest_move_of_a_slab_atom_Å": 0.09, "the_last_copy's_wavenumbers_cm-1": "192 198 241", "structure_Å": "P 7.24 5.66 1.43; P 3.12 4.84 1.42; P 3.95 0.73 1.43; P 8.06 1.55 1.42"}}, {"copies": 6, "per_nm²": 6.0, "each_further_copy_eV": {"rev-vdW-DF2": -0.66, "r²SCAN+rVV10": -0.66, "optB88-vdW": -0.65, "RPBE": -0.31, "range": "0.35 eV, 61% of their mean size (0.01 eV without RPBE)", "signs": "agree"}, "mean_of_all_copies_eV": {"rev-vdW-DF2": -1.36, "r²SCAN+rVV10": -1.45, "optB88-vdW": -1.35, "RPBE": -1.06}, "in_rev-vdW-DF2": {"copies_by_their_bonds": {"P to 4 Al and 1 Ni": 4, "P to 4 Al": 2}, "bonds_to_the_slab_Å": {"P–Al": "2.40 to 2.52", "P–Ni": "2.75"}, "to_the_nearest_other_copy_Å": "3.25 to 3.95", "mean_bader_charge_e": -1.75, "work_function_eV": 5.07, "largest_move_of_a_slab_atom_Å": 0.2, "the_last_copy_is_bonded": "P to 4 Al and 1 Ni", "the_last_copy's_wavenumbers_cm-1": "210 214 264", "structure_Å": "P 3.04 4.90 1.37; P 5.75 3.09 1.37; P -0.80 3.99 1.48; P -1.44 7.89 1.37; P 2.40 8.79 1.48; P 10.23 0.10 1.37"}}, {"copies": 7, "per_nm²": 7.0, "each_further_copy_eV": {"rev-vdW-DF2": -0.04, "r²SCAN+rVV10": 0.21, "optB88-vdW": -0.08, "RPBE": 0.34, "range": "0.42 eV, 251% of their mean size (0.29 eV without RPBE)", "signs": "differ"}, "mean_of_all_copies_eV": {"rev-vdW-DF2": -1.17, "r²SCAN+rVV10": -1.21, "optB88-vdW": -1.17, "RPBE": -0.86}, "in_rev-vdW-DF2": {"copies_by_their_bonds": {"P to 2 Al": 3, "P to 4 Al": 2, "P to 4 Al and 1 Ni": 2}, "bonds_to_the_slab_Å": {"P–Al": "2.36 to 2.63", "P–Ni": "2.70 to 2.75"}, "to_the_nearest_other_copy_Å": "2.23 to 3.77", "contacts_of_bonding_length_between_copies": {"P–P": 2}, "mean_bader_charge_e": -1.37, "work_function_eV": 5.18, "largest_move_of_a_slab_atom_Å": 0.31, "the_last_copy_is_bonded": "P to 2 Al", "the_last_copy's_wavenumbers_cm-1": "200 291 308", "structure_Å": "P -0.96 3.97 1.42; P 2.38 8.99 1.42; P 6.07 5.70 1.99; P -1.41 7.90 1.37; P 10.24 0.14 1.38; P 2.77 3.78 2.02; P 3.84 5.75 2.00"}}, {"copies": 8, "per_nm²": 8.0, "each_further_copy_eV": {"rev-vdW-DF2": -0.08, "r²SCAN+rVV10": 0.14, "optB88-vdW": -0.07, "RPBE": 0.33, "range": "0.41 eV, 265% of their mean size (0.22 eV without RPBE)", "signs": "differ"}, "mean_of_all_copies_eV": {"rev-vdW-DF2": -1.04, "r²SCAN+rVV10": -1.04, "optB88-vdW": -1.03, "RPBE": -0.71}, "in_rev-vdW-DF2": {"copies_by_their_bonds": {"P to 2 Al": 3, "P to 1 Al": 2, "P to 4 Al and 1 Ni": 2, "P to 4 Al": 1}, "bonds_to_the_slab_Å": {"P–Al": "2.35 to 2.91", "P–Ni": "2.65 to 2.69"}, "to_the_nearest_other_copy_Å": "2.21 to 3.62", "contacts_of_bonding_length_between_copies": {"P–P": 4}, "mean_bader_charge_e": -1.08, "work_function_eV": 5.29, "largest_move_of_a_slab_atom_Å": 0.21, "the_last_copy_is_bonded": "P to 2 Al", "the_last_copy's_wavenumbers_cm-1": "205 291 298", "structure_Å": "P -1.66 3.64 2.27; P 0.02 2.19 2.31; P 5.59 3.01 1.30; P 5.58 9.73 2.22; P -2.83 8.72 1.98; P 2.19 8.76 1.41; P 3.13 4.96 1.29; P -0.26 5.34 2.01"}}, {"copies": 10, "per_nm²": 10.0, "each_further_copy_eV": {"rev-vdW-DF2": -0.51, "r²SCAN+rVV10": -0.37, "optB88-vdW": -0.52, "RPBE": -0.12, "range": "0.40 eV, 105% of their mean size (0.15 eV without RPBE)", "signs": "agree"}, "mean_of_all_copies_eV": {"rev-vdW-DF2": -0.93, "r²SCAN+rVV10": -0.91, "optB88-vdW": -0.93, "RPBE": -0.59}, "in_rev-vdW-DF2": {"copies_by_their_bonds": {"P to 2 Al": 5, "P to 1 Al": 4, "P to 4 Al and 1 Ni": 1}, "bonds_to_the_slab_Å": {"P–Al": "2.37 to 2.68", "P–Ni": "2.64"}, "to_the_nearest_other_copy_Å": "2.23 to 3.53", "contacts_of_bonding_length_between_copies": {"P–P": 8}, "mean_bader_charge_e": -0.76, "work_function_eV": 5.35, "largest_move_of_a_slab_atom_Å": 0.18, "the_last_copy_is_bonded": "P to 1 Al", "the_last_copy's_wavenumbers_cm-1": "244 280 297", "structure_Å": "P 3.99 11.17 1.29; P 0.86 3.18 2.01; P 3.71 7.75 2.08; P 2.69 0.28 2.31; P 8.20 5.21 2.01; P 2.97 2.51 2.29; P 1.48 7.42 2.21; P 4.92 0.02 2.08; P 4.82 5.79 2.31; P 6.77 6.91 2.29"}}, {"copies": 12, "per_nm²": 12.1, "each_further_copy_eV": {"rev-vdW-DF2": -0.2, "r²SCAN+rVV10": -0.12, "optB88-vdW": -0.13, "RPBE": 0.25, "range": "0.45 eV, 257% of their mean size (0.08 eV without RPBE)", "signs": "differ, but only by RPBE's"}, "mean_of_all_copies_eV": {"rev-vdW-DF2": -0.81, "r²SCAN+rVV10": -0.78, "optB88-vdW": -0.8, "RPBE": -0.45}, "in_rev-vdW-DF2": {"copies_by_their_bonds": {"P to 1 Al": 6, "P to 2 Al": 5, "P to 4 Al and 1 Ni": 1}, "bonds_to_the_slab_Å": {"P–Al": "2.40 to 2.96", "P–Ni": "2.65"}, "to_the_nearest_other_copy_Å": "2.21 to 3.38", "contacts_of_bonding_length_between_copies": {"P–P": 11}, "mean_bader_charge_e": -0.62, "work_function_eV": 5.29, "largest_move_of_a_slab_atom_Å": 0.19, "the_last_copy_is_bonded": "P to 1 Al", "the_last_copy's_wavenumbers_cm-1": "249 285 306", "structure_Å": "P 4.02 11.22 1.25; P 0.59 3.02 2.11; P 4.25 7.96 2.28; P 2.69 0.84 2.33; P 8.16 4.90 2.10; P 2.83 3.07 2.29; P -0.01 5.17 2.17; P 2.39 6.77 2.36; P 4.92 0.59 2.28; P 0.53 8.00 2.36; P 5.33 6.00 2.33; P 7.34 6.99 2.29"}}, {"copies": 13, "per_nm²": 13.1, "each_further_copy_eV": {"rev-vdW-DF2": 0.29, "r²SCAN+rVV10": 0.42, "optB88-vdW": 0.39, "RPBE": 0.84, "range": "0.55 eV, 113% of their mean size (0.13 eV without RPBE)", "signs": "agree"}, "mean_of_all_copies_eV": {"rev-vdW-DF2": -0.73, "r²SCAN+rVV10": -0.69, "optB88-vdW": -0.7, "RPBE": -0.35}, "in_rev-vdW-DF2": {"copies_by_their_bonds": {"P to 1 Al": 6, "P to 2 Al": 5, "P to 4 Al and 1 Ni": 2}, "bonds_to_the_slab_Å": {"P–Al": "2.38 to 2.99", "P–Ni": "2.54 to 2.56"}, "to_the_nearest_other_copy_Å": "2.20 to 3.05", "contacts_of_bonding_length_between_copies": {"P–P": 11}, "mean_bader_charge_e": -0.67, "work_function_eV": 5.28, "largest_move_of_a_slab_atom_Å": 0.19, "the_last_copy_is_bonded": "P to 4 Al and 1 Ni", "the_last_copy's_wavenumbers_cm-1": "225 259 269", "structure_Å": "P 8.03 1.62 1.18; P 0.40 2.66 2.33; P 4.39 8.29 2.40; P 2.72 0.67 2.30; P 8.41 4.99 2.09; P 2.63 2.89 2.34; P 0.26 4.88 2.23; P 2.71 6.79 2.33; P 4.92 0.31 2.24; P 0.67 7.71 2.35; P 5.61 6.43 2.24; P -2.65 7.15 2.26; P 5.49 3.31 1.19"}}, {"copies": 14, "per_nm²": 14.1, "each_further_copy_eV": {"rev-vdW-DF2": 0.43, "r²SCAN+rVV10": 0.58, "optB88-vdW": 0.62, "RPBE": 0.91, "range": "0.48 eV, 76% of their mean size (0.19 eV without RPBE)", "signs": "agree"}, "mean_of_all_copies_eV": {"rev-vdW-DF2": -0.64, "r²SCAN+rVV10": -0.6, "optB88-vdW": -0.61, "RPBE": -0.26}, "in_rev-vdW-DF2": {"copies_by_their_bonds": {"P to 1 Al": 6, "P to 2 Al": 6, "P to 4 Al and 1 Ni": 2}, "bonds_to_the_slab_Å": {"P–Al": "2.38 to 2.96", "P–Ni": "2.49 to 2.77"}, "to_the_nearest_other_copy_Å": "2.20 to 2.30", "contacts_of_bonding_length_between_copies": {"P–P": 15}, "mean_bader_charge_e": -0.57, "work_function_eV": 5.14, "largest_move_of_a_slab_atom_Å": 0.27, "the_last_copy_is_bonded": "P to 1 Al", "the_last_copy's_wavenumbers_cm-1": "250 262 347", "structure_Å": "P 2.88 4.80 1.43; P -0.15 8.74 2.28; P 5.87 5.17 2.30; P 6.66 8.03 2.30; P 5.86 0.11 2.39; P 0.76 5.45 2.02; P 2.95 7.75 2.37; P 8.12 5.19 2.14; P 8.55 3.04 2.37; P 0.35 3.27 2.22; P 5.55 3.15 1.29; P 2.88 1.16 2.20; P 0.72 0.65 2.12; P 8.69 -0.48 2.33"}}, {"copies": 16, "per_nm²": 16.1, "each_further_copy_eV": {"rev-vdW-DF2": 0.4, "r²SCAN+rVV10": 0.61, "optB88-vdW": 0.53, "RPBE": 0.88, "range": "0.48 eV, 79% of their mean size (0.21 eV without RPBE)", "signs": "agree"}, "mean_of_all_copies_eV": {"rev-vdW-DF2": -0.51, "r²SCAN+rVV10": -0.44, "optB88-vdW": -0.47, "RPBE": -0.12}, "in_rev-vdW-DF2": {"copies_by_their_bonds": {"P to 1 Al": 9, "P to 2 Al": 7}, "bonds_to_the_slab_Å": {"P–Al": "2.39 to 2.90"}, "to_the_nearest_other_copy_Å": "2.18 to 2.25", "contacts_of_bonding_length_between_copies": {"P–P": 24}, "mean_bader_charge_e": -0.42, "work_function_eV": 4.79, "largest_move_of_a_slab_atom_Å": 0.13, "the_last_copy_is_bonded": "P to 1 Al", "the_last_copy's_wavenumbers_cm-1": "163 300 329", "structure_Å": "P 6.84 8.91 2.19; P 6.99 6.74 2.35; P 4.03 6.73 2.28; P 6.48 4.11 2.31; P 4.66 9.27 2.33; P 4.33 4.54 2.13; P -0.65 9.33 2.29; P 9.37 4.53 2.11; P 3.77 1.95 2.30; P 1.83 6.73 2.28; P 9.01 1.90 2.22; P 1.51 8.92 2.08; P 11.23 1.94 2.17; P 1.15 4.17 2.32; P 6.03 1.90 2.29; P -1.19 6.69 2.37"}}], "denser_layers": "With 17 copies PET-MAD's relaxations left no such layer: a copy rose out of contact with the slab (32 starts). DFT didn't try that count. So the last row is where the search ended, and a real layer may saturate before or after it.", "unevenness": "In rev-vdW-DF2 these counts lie above patches of a thinner and a denser layer: 7 (0.25 eV a cell), 8 (0.45 eV a cell). Either the copies gather into islands, or the cell or the search missed a lower arrangement.", "lower_structures": ["In rev-vdW-DF2, with 16 in the cell, a start in which a copy rose out of contact with the slab ended 0.73 eV a cell lower, so that layer is at best metastable."], "whether_the_methods_agree_on_further_copies": {"margin_eV": 0.05, "on_each_member's_sign": {"agree": 7, "disagree": 3}, "on_each_pair's_order": {"agree": 41, "disagree": 0, "too_close_to_tell": 4}}, "run_times": ["a search for a fragment's layers with the learned potential PET-MAD (104 atoms): 1,782 s on 16 vCPUs (Intel Xeon).", "anneals by molecular dynamics, and relaxations with a learned potential, and not DFT, 10 runs (85 to 100 atoms): 93 to 132 s each on one shared H100.", "relaxations with a learned potential, and not DFT, 10 runs (85 to 100 atoms): 1 to 2 s each on one shared H100.", "rev-vdW-DF2 relaxation of a slab in our DFT code, 36 runs (84 to 100 atoms): 36 to 537 s each on 16 vCPUs (AMD EPYC, Intel Xeon).", "rev-vdW-DF2 single point on a slab in our DFT code, with a search for lower electronic states, 12 runs (84 to 100 atoms): 25 to 1,655 s each on 16 vCPUs (AMD EPYC, Intel Xeon).", "r²SCAN+rVV10 single point on a slab in our DFT code, with a search for lower electronic states, 11 runs (84 to 100 atoms): 96 to 422 s each on 16 vCPUs (AMD EPYC, Intel Xeon).", "optB88-vdW single point on a slab in our DFT code, with a search for lower electronic states, 11 runs (84 to 100 atoms): 31 to 148 s each on 16 vCPUs (AMD EPYC, Intel Xeon).", "RPBE single point on a slab in our DFT code, with a search for lower electronic states, 11 runs (84 to 100 atoms): 30 to 118 s each on 16 vCPUs (AMD EPYC, Intel Xeon).", "rev-vdW-DF2 force constants of an adsorbate by finite differences in our DFT code, 10 runs (85 to 100 atoms): 53 to 228 s each on 16 vCPUs (AMD EPYC, Intel Xeon)."]}